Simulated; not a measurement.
{"formula": "V5Si3", "space_group": "P6_3/mcm", "property": "vacancy", "of": {"defect": "V vacancy", "site": ["V", "4d", "1/3", "2/3", 0], "charge": 0}, "method": {"name": "r²SCAN supercell, relaxed in a fixed cell", "program": "dft", "known_error": "In 25 pure metals the vacancy's energy was 0.3 eV from the measured one on average and up to 1.1 eV off; no alloy or metallic compound was checked, and of magnetic compounds only two oxides, whose O vacancies were 0.3 and 0.9 eV too high."}, "notes": ["It is in a ferrimagnetic supercell of 96 atoms that repeats every 9.6 Å.", "In the compound the chemical potential of V is at most its element's, and wherever it is lower, the vacancy costs less by as much.", "An element's sites are numbered in the order in which the structure lists them.", "The remaining notes are on the crystal's structure and ground state.", "A real form can lie above another if it is made at high pressure or temperature. DFT can also misrank two forms, as r²SCAN puts rutile above anatase, and hcp Co above bcc.", "r²SCAN can give a metal moments that are too large, or that the real one lacks, and can choose the wrong order."], "caution": "The crystal's structure or ground state is in some doubt; see the notes after the results.", "structure": {"cell": {"a": 7.106, "c": 4.802}, "sites": [["V", "4d", "1/3", "2/3", 0], ["V", "6g", 0.2463, 0, 0.25], ["Si", "6g", 0.6047, 0, 0.25]], "relaxed_in": "r²SCAN", "starting_structure": "a calculated one from the Materials Project"}, "values": {"formation_energy_with_its_atom_put_in_its_element_eV": 2.31, "the_same_with_no_atom_moved_eV": 2.7, "element_as": "bcc V (space group Im-3m)", "change_of_net_moment_muB": 0.5}, "ground_state": {"method": "r²SCAN", "program": "dft", "energy_above_hull_meV_per_atom": 45, "magnetic_order": "ferrimagnetic", "kind_of_order_is_decided_in_this_method": false}, "notes_on_the_results": {"notes": ["Of the sites that DFT relaxed, the cheapest is V1.", "Relaxing moves the nearest atoms: 2 V by 0.04 Å inwards; 6 Si by 0.11 Å inwards.", "A learned potential (PET-OMat) gave DFT its first guesses, and found no other low minimum by pushing the atoms around this vacancy. Also relaxed: V2, 0.67 eV higher (its largest move is Si's 0.19 Å). That comparison is only on the relaxation's coarser k-points.", "The remaining notes are on the crystal's structure and ground state.", "The crystal lies 45 meV per atom above another structure of this formula, a measured one (COD 1539602) in space group I4/mcm.", "The magnetic order is undecided, since the lowest states are too close to rank with confidence."]}, "run_times": {"this_property": ["The learned potential PET-OMat, relaxations of a supercell with a vacancy (95 atoms, 2 defect positions): 34 s on 16 vCPUs (Intel Xeon).", "r²SCAN relaxation in a fixed cell, 3 runs (3×3×3 k-mesh, spin-polarised): from 4.8 min (95 atoms, 5 steps) to 7.5 min (95 atoms, 4 steps) on 16 vCPUs (AMD EPYC), summing to 17 min.", "r²SCAN single point, 4 runs (spin-polarised): from 22 s (16 atoms, 900 k-points) to 8.2 min (95 atoms, 150 k-points) on 16 vCPUs (AMD EPYC), summing to 17 min.", "r²SCAN single point (16 atoms, 162 k-points, spin-polarised): 25 s on 4 vCPUs (AMD EPYC).", "Together these used 9.2 vCPU-hours.", "Its runs, timed or not, include those on the perfect crystal, but not any shared ones behind its element's energy."]}}